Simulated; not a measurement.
{"formula": "Au5In4Ge", "space_group": "P1", "property": "relaxed structure and formation energy", "method": {"name": "r²SCAN", "program": "dft", "known_error": "On alloys and other crystals with few anions or none in our tests, it missed measured formation enthalpies by 0.05 eV per atom and volumes by 1.5% on average. Its competing phases and elements may have used any of our builds. Put on one zero, their energies agreed within 0.13 meV per atom in nine of ten, but about one magnetic run in fifty ended in another state."}, "notes": ["DFT took every step of the relaxation. No distortion of lower symmetry was looked for, except any that an order of spins or orbitals brings, so the crystal may be unstable against one.", "The values with spin–orbit coupling rest on a further run, with no atom moved. All the others leave it out.", "The hull is built from a list of measured and predicted phases of these elements, in the same method. Most of those were relaxed by a learned potential and then loosely by DFT, which in a few left the potential's cell as it was.", "In our tests the cohesive energies of 22 transition metals missed by 0.4 eV per atom on average, and a compound carries its elements' errors in proportion.", "The states at the Fermi level are averaged over about 0.1 eV.", "A label such as Au1 counts that element's sites, in the structure's order.", "The formation energy is relative to fcc Au, tetragonal In and diamond Ge.", "Our list of phases has no other structure of this formula, so none was compared."], "caution": "Some of these results are doubtful; see the notes after them.", "values": {"formation_energy_eV_per_atom": -0.162, "energy_above_hull_meV_per_atom": 62, "cohesive_energy_eV_per_atom": 3.22, "band_gap_eV": 0.0, "states_at_fermi_level_per_eV_per_atom": 0.33, "unenhanced_sommerfeld_coefficient_mJ_per_K2_per_mol_of_atoms": 0.78, "density_g_per_cm3": 11.8, "volume_Å3_per_atom": 21.34, "magnetic_order": "none", "formation_energy_with_spin_orbit_eV_per_atom": -0.166, "band_gap_with_spin_orbit_eV": 0.0, "states_at_fermi_level_with_spin_orbit_per_eV_per_atom": 0.33, "dimensions_of_bonding": 3, "is_polar": true, "nearest_neighbours_Å": {"Au–Ge": 2.56, "Au–In": 2.77}, "neighbours": {"Au1": "1 Ge at 2.60 Å, 5 In at 2.80 to 2.99 Å and 3 Au (1 at 2.93, 1 at 3.07 and 1 at 3.30 Å)", "Au2": "1 Ge at 2.56 Å, 5 In at 2.80 to 3.03 Å and 2 Au at 3.02 and 3.31 Å", "Au3": "2 Ge at 2.63 and 3.11 Å, 4 In (2 at 2.86, 1 at 2.87 and 1 at 3.04 Å) and 4 Au at 2.93 to 3.30 Å", "Au4": "1 Ge at 2.59 Å, 4 In at 2.81 to 2.94 Å and 3 Au (1 at 2.99, 1 at 3.01 and 1 at 3.07 Å)", "Au5": "5 In at 2.77 to 2.96 Å, 4 Au (2 at 2.93, 1 at 3.01 and 1 at 3.31 Å) and 1 Ge at 3.41 Å", "In1": "6 Au at 2.81 to 2.94 Å, 1 Ge at 3.28 Å and 3 In (1 at 3.35, 1 at 3.47 and 1 at 3.48 Å)", "In2": "6 Au at 2.80 to 2.96 Å, 1 Ge at 3.36 Å and 2 In at 3.45 and 3.47 Å", "In3": "6 Au at 2.77 to 3.04 Å and 2 In at 3.35 and 3.56 Å", "In4": "5 Au at 2.84 to 2.87 Å, 1 Ge at 3.23 Å and 3 In (1 at 3.45, 1 at 3.48 and 1 at 3.56 Å)", "Ge": "6 Au (4 at 2.56 to 2.63 and 2 at 3.11 to 3.41 Å) and 3 In (1 at 3.23, 1 at 3.28 and 1 at 3.36 Å)"}, "lowest_mixture_of_other_formulas": [{"formula": "AuIn", "space_group": "Cmcm", "share_of_atoms": 0.714, "formation_energy_eV_per_atom": -0.28, "structure_is_from": "our own calculations"}, {"formula": "Au10In3", "space_group": "P6_3/m", "share_of_atoms": 0.186, "formation_energy_eV_per_atom": -0.131, "structure_is_from": "the Materials Project"}, {"formula": "Ge", "share_of_atoms": 0.1}], "energy_above_that_mixture_meV_per_atom": 62}, "structure": {"cell": {"a": 5.503, "b": 6.916, "c": 6.639, "alpha": 87.9, "beta": 109.36, "gamma": 115.55}, "sites": [["Au", "1a", 0, 0, 0], ["Au", "1a", 0.1982, 0.6949, 0.532], ["Au", "1a", 0.3343, 0.5141, 0.1988], ["Au", "1a", 0.729, 0.3134, 0.8903], ["Au", "1a", 0.8893, 1.1799, 0.3337], ["In", "1a", 0.2143, 0.3531, 0.7684], ["In", "1a", 0.4077, 0.8774, 0.961], ["In", "1a", 0.4374, 0.1612, 0.4447], ["In", "1a", 0.7735, 0.8108, 0.5661], ["Ge", "1a", 0.8337, 0.631, 0.1514]], "relaxed_in": "r²SCAN", "before_relaxation": {"source": "a calculated one from the Alexandria database", "space_group": "P1", "cell": {"a": 5.535, "b": 6.286, "c": 7.14, "alpha": 91.61, "beta": 108.75, "gamma": 108.07}, "sites": [["Au", "1a", 0, 0, 0], ["Au", "1a", 0.1698, 0.6707, 0.5225], ["Au", "1a", 0.4216, 0.4711, 0.1938], ["Au", "1a", 0.6442, 0.261, 0.819], ["Au", "1a", 0.825, 0.9416, 0.3461], ["In", "1a", 0.113, 0.2754, 0.7104], ["In", "1a", 0.3913, 0.8245, 0.95], ["In", "1a", 0.4093, 0.0875, 0.4019], ["In", "1a", 0.7149, 0.6667, 0.6488], ["Ge", "1a", 0.8761, 0.3555, 0.2097]]}}, "notes_on_the_results": {"notes": ["The crystal's relaxation moved far from the starting structure.", "Started from a learned potential's guess instead, DFT relaxes the crystal into another form, which isn't clearly lower.", "No lower state came from starting with parallel spins."]}, "run_times": {"relaxation_and_ground_state": ["The learned potential PET-MAD, first guess at the structure, which DFT may not use (10 atoms): 17 s on 4 vCPUs (AMD EPYC).", "r²SCAN single point, 2 runs (10 atoms, 48 k-points, spin-polarised): 29 s each on 4 vCPUs (AMD EPYC).", "r²SCAN single point, 8 runs (10 atoms): from 10 s (168 k-points, light settings) to 29 s (432 k-points) on 16 vCPUs (AMD EPYC), summing to 2.3 min.", "r²SCAN relaxation, 6 runs (10 atoms): from 8 s (80 k-points, 2 steps) to 1.7 min (432 k-points, 15 steps) on 16 vCPUs (AMD EPYC), summing to 4.4 min.", "r²SCAN single point with band energies (10 atoms, 210 k-points, bands at 574 k-points): 30 s on 16 vCPUs (AMD EPYC).", "r²SCAN single point with density of states (10 atoms, 96 k-points, 768-point k-mesh for the density of states): 16 s on 16 vCPUs (AMD EPYC).", "r²SCAN+SOC single point with density of states (10 atoms, 96 k-points, 768-point k-mesh for the density of states): 1.8 min on 16 vCPUs (AMD EPYC).", "Together these used 2.6 vCPU-hours."]}}